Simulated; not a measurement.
{"formula": "Ba3Te2O9", "space_group": "P6_3/mmc", "property": "point defect", "of": {"defect": "La on Ba's site", "site": ["Ba", "2c", "1/3", "2/3", 0.25]}, "method": {"name": "HSE06 supercell at one k-point, with the atoms held where r²SCAN left them after a search in PBEsol, and corrected for its size", "program": "VASP 6.6.1, with our DFT code for the band gap and the permittivities, and pydefect 0.10.1 for the correction", "known_error": "Twenty donors' levels were 0.13 eV from measured ones on average, but the eight deeper than 0.1 eV were 0.3 off and the worst 1.2."}, "notes": ["VASP then ran HSE06 on three of the defect's structures and on the perfect cell, with the atoms held. Those are the states that were stable in r²SCAN or might become so, and the hybrid hasn't tested any other charge. The valence-band top is the perfect cell's highest level, moved by r²SCAN's step from its k-point to the true top, and the gap of 4.5 eV is HSE06's by our DFT code. These values leave out spin–orbit coupling, which hardly changes the ground state's gap.", "Where La has a partly filled d or f shell, its levels are less sure, since its structures and spins are r²SCAN's, and a hybrid too can misplace such a shell.", "This La has its usual valence at a charge of +1, so at −1 the last electrons may be trapped on the host's atoms beside it. Only the nearest neighbours are listed, so longer bonds may be left out.", "The remaining notes are on the crystal's structure and ground state.", "The gap in r²SCAN is typically 20 to 30% too narrow, by our tests."], "caution": "Some of these results are doubtful; see the notes after them.", "structure": {"cell": {"a": 5.88, "c": 14.359}, "sites": [["Ba", "2c", "1/3", "2/3", 0.25], ["Ba", "4f", "1/3", "2/3", 0.5608], ["Te", "4e", 0, 0, 0.1495], ["O", "6h", 0.8572, 0.7144, 0.25], ["O", "12k", 0.1634, 0.3268, 0.0911]], "relaxed_in": "r²SCAN", "starting_structure": "a measured one from the Crystallography Open Database"}, "values": {"host_band_gap_eV": 4.49, "stable_charges": null, "transition_levels": [{"charges": "+1/-1", "above_valence_band_eV": null, "below_conduction_band_eV": null}]}, "ground_state": {"method": "r²SCAN", "program": "our DFT code", "energy_above_hull_meV_per_atom": 0, "magnetic_order": "none"}, "notes_on_the_results": {"notes": ["Charges from +1 to −1 were calculated, in a supercell of 84 atoms whose images lie 10.2 Å apart. There, at one mean-value k-point, away from Γ, VASP relaxed ten defect structures with PBEsol, and then, with r²SCAN, the best at each charge that the defect held. A relaxation stops, often at its first step in the second functional, once it is predicted to gain under 4 meV more in the first or 8 meV in the second, and that gain is counted. One that runs out of steps may have up to 50 meV left. The size correction (after Kumagai and Oba) uses a static permittivity of 15.2 to 17.3 by axis. Of two sites it is on the one that is lowest at a charge of +1, by 0.52 eV in PBEsol. Its other charges were started only there, and on another site its levels may differ.", "As the Fermi level rises through the gap, the defect's charge seems to go from +1 to −1. (+1/−1) isn't settled: at a charge of 0, the study in r²SCAN, with self-interaction taken out, traps its electron, and the hybrid binds it less than that study does, and by under 0.6 eV if at all, on a structure from that study. Whatever that state's energy, the charges +1 and −1 cross 3.59 eV above the valence-band top and 0.90 eV below the conduction-band bottom, so the donor level is at least that deep. The charge of −1 may not be stable at all, since the state at a charge of 0 may lie lower.", "Counting from the valence-band top, the study from r²SCAN's energies, in the same gap, has (+1/0) at 3.31 eV; (0/−1) unsettled at 3.92 eV. That study's energy at a charge of 0 isn't plain r²SCAN's, whose self-interaction tends to spread a carrier. The trapped electron's energy is taken from its orbital, as calculated in the same structure without that carrier. Not all of that study's levels are settled.", "At a charge of +1, it has 12 O at 2.71 to 2.85 Å, where Ba had 12 O at 2.86 to 2.95 Å. At a charge of −1, it has 12 O at 2.53 to 3.11 Å, where Ba had 12 O at 2.86 to 2.95 Å, and lies 0.3 Å off the site.", "With self-interaction taken out, the study in r²SCAN traps an electron 1.18 eV from the conduction-band bottom, at a charge of 0. Methods can differ by half an eV or more on such a carrier, even on one structure.", "These further numbers aren't settled. A state at a charge of 0 isn't counted, since a carrier is bound less than in r²SCAN with its self-interaction taken out. If it is counted, then by HSE06's own states, at +1, 0 and −1, the metastable (+1/0) lies 0.48 eV below the conduction-band bottom.", "HSE06 often makes so wide a gap too narrow, by a few tenths of an eV or, in the widest, by over 2 eV, so levels may lie further from one edge or both than is given, and one just inside the true gap may be missed."]}, "run_times": {"this_property": ["Our DFT code, HSE06 single point with band energies (28 atoms, 32 k-points, bands at 1 k-point): 1.8 min on 16 vCPUs (AMD EPYC).", "Our DFT code, r²SCAN single point with band energies (28 atoms, 50 k-points, bands at 4 k-points): 19 s on 4 vCPUs (AMD EPYC).", "Our DFT code, r²SCAN DFPT Γ-point phonons, permittivity and Born charges with their ground state (28 atoms, 32 k-points, further k-points of its own for the field's response): 91 s on 16 vCPUs (AMD EPYC).", "pydefect, finite-size charge corrections, 16 runs: 2 to 3 s each on 4 vCPUs, summing to 34 s.", "Its runs, timed or not, include those on the perfect crystal, and the semilocal search for the defect's structures."]}}